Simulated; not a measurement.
{"formula": "Ca2RhSbO6", "space_group": "P2_1/c", "property": "phonon spectrum", "method": {"name": "harmonic phonons by finite displacements in r²SCAN", "program": "The DFT code for the forces and phonopy 4.13 for the interpolation, with our own scripts for the force constants and sums", "known_error": "In our tests of r²SCAN on insulators without moments, the highest optical frequency at Γ, without any longitudinal shift, was typically 1.3% from the measured one (91 crystals) and the entropy at 298 K 1.2% (62), with nine in ten within about 6 and 4%, but one soft polar mode was 30% too low."}, "notes": ["The force constants are from frozen waves at 8 distinct wavevectors, on a superlattice that is at least 10 Å across.", "The LO–TO splitting is from Born charges and ε∞ found by perturbation theory with r²SCAN.", "The optical frequencies at Γ are without the shift of the longitudinal modes.", "The sums over the modes are given whether or not the crystal survives to each temperature, and leave out anharmonicity and thermal expansion.", "An instability between the calculated wavevectors could be missed, as could a weak one to a uniform strain.", "The Debye temperature is that of a Debye spectrum with the same mean frequency, and can lie far from the usual one, which rests on the sound waves.", "The dispersion's lines are in the reciprocal axes of the conventional cell, and run from Γ up to the wave that doubles the primitive cell. A point with * is interpolated, which is least sure for the lowest branches, and can make a real mode imaginary. At ζ = 0 the longitudinal modes have their shift for that direction.", "Wavevectors q are in the reciprocal axes of the conventional cell.", "The values leave out spin–orbit coupling.", "The remaining notes are on the crystal's structure and ground state.", "In our tests on compounds of Rh, Ir, Pd, Pt or Au with oxygen or a halogen, the gap in r²SCAN was typically 30 to 50% narrower than HSE06's, which may itself be too wide."], "values": {"has_imaginary_modes": false, "highest_frequency_cm-1": 708, "optical_frequencies_at_gamma_cm-1": [104, 133, 156, 161, 168, 170, 176, 179, 188, 189, 192, 192, 209, 214, 231, 233, 235, 235, 260, 261, 267, 268, 279, 281, 281, 287, 291, 304, 326, 327, 346, 367, 381, 382, 395, 426, 436, 443, 447, 452, 453, 455, 458, 484, 502, 579, 586, 603, 609, 614, 616, 620, 620, 628, 673, 698, 699], "highest_longitudinal_frequency_at_gamma_cm-1": 701, "frequencies_at_zone_boundary_cm-1": {"q = (0, 0, 1/2)": [70, 70, 82, 82, 140, 140, 150, 150, 176, 176, 190, 190, 199, 199, 202, 202, 229, 229, 236, 236, 242, 242, 248, 248, 274, 274, 281, 281, 312, 312, 316, 316, 335, 335, 370, 370, 386, 386, 427, 427, 436, 436, 467, 467, 474, 474, 492, 492, 583, 583, 611, 611, 612, 612, 622, 622, 695, 695, 698, 698], "q = (1/2, 0, 1/2)": [95, 95, 112, 112, 145, 145, 150, 150, 160, 160, 175, 175, 202, 202, 216, 216, 217, 217, 226, 226, 233, 233, 250, 250, 268, 268, 285, 285, 297, 297, 312, 312, 348, 348, 365, 365, 406, 406, 413, 413, 433, 433, 465, 465, 485, 485, 512, 512, 551, 551, 606, 606, 619, 619, 644, 644, 694, 694, 698, 698], "q = (0, 1/2, 1/2)": [105, 105, 118, 118, 125, 125, 147, 147, 155, 155, 186, 186, 201, 201, 214, 214, 225, 225, 233, 233, 235, 235, 244, 244, 266, 266, 277, 277, 306, 306, 318, 318, 358, 358, 363, 363, 409, 409, 422, 422, 435, 435, 471, 471, 480, 480, 491, 491, 549, 549, 556, 556, 653, 653, 661, 661, 688, 688, 700, 700], "q = (1/2, 1/2, 1/2)": [106, 106, 112, 112, 142, 142, 158, 158, 166, 166, 167, 167, 184, 184, 194, 194, 200, 200, 220, 220, 226, 226, 247, 247, 248, 248, 278, 278, 333, 333, 346, 346, 351, 351, 373, 373, 402, 402, 422, 422, 445, 445, 453, 453, 483, 483, 494, 494, 582, 582, 606, 606, 613, 613, 624, 624, 671, 671, 698, 698], "q = (0, 1/2, 0)": [107, 107, 110, 110, 141, 141, 146, 146, 154, 154, 185, 185, 194, 194, 203, 203, 206, 206, 230, 230, 243, 243, 248, 248, 268, 268, 282, 282, 305, 305, 324, 324, 344, 344, 372, 372, 404, 404, 436, 436, 444, 444, 457, 457, 464, 464, 499, 499, 550, 550, 607, 607, 615, 615, 659, 659, 691, 691, 694, 694], "q = (1/2, 0, 0)": [112, 118, 123, 127, 131, 136, 138, 145, 150, 154, 179, 180, 197, 210, 214, 221, 221, 224, 230, 234, 236, 246, 248, 253, 259, 267, 276, 283, 288, 297, 301, 319, 335, 349, 357, 372, 410, 410, 420, 421, 427, 434, 461, 469, 500, 501, 501, 503, 548, 550, 556, 561, 642, 644, 659, 661, 688, 688, 702, 704], "q = (1/2, 1/2, 0)": [120, 120, 122, 122, 136, 136, 148, 148, 152, 152, 160, 160, 186, 186, 194, 194, 199, 199, 223, 223, 235, 235, 242, 242, 274, 274, 288, 288, 327, 327, 340, 340, 349, 349, 358, 358, 399, 399, 420, 420, 447, 447, 456, 456, 482, 482, 500, 500, 580, 580, 585, 585, 609, 609, 642, 642, 688, 688, 695, 695]}, "dispersion_cm-1": {"(ζ, 0, 0)": {"ζ = 0": [0, 0, 0, 104, 135, 156, 161, 170, 170, 176, 179, 188, 189, 192, 196, 214, 223, 231, 233, 235, 235, 261, 264, 267, 272, 279, 281, 286, 291, 298, 304, 326, 328, 346, 367, 381, 382, 395, 426, 436, 445, 449, 452, 453, 458, 484, 502, 511, 579, 586, 603, 614, 614, 620, 620, 628, 673, 698, 699, 701], "ζ = 1/4*": [71, 73, 117, 118, 131, 140, 149, 149, 156, 174, 182, 186, 192, 199, 204, 207, 217, 220, 230, 232, 243, 248, 257, 265, 270, 277, 283, 285, 298, 300, 308, 312, 333, 342, 370, 371, 392, 395, 420, 430, 438, 440, 456, 464, 478, 493, 498, 512, 559, 566, 581, 590, 629, 635, 637, 649, 687, 691, 694, 705], "ζ = 1/2": [112, 118, 123, 127, 131, 136, 138, 145, 150, 154, 179, 180, 197, 210, 214, 221, 221, 224, 230, 234, 236, 246, 248, 253, 259, 267, 276, 283, 288, 297, 301, 319, 335, 349, 357, 372, 410, 410, 420, 421, 427, 434, 461, 469, 500, 501, 501, 503, 548, 550, 556, 561, 642, 644, 659, 661, 688, 688, 702, 704]}, "(0, ζ, 0)": {"ζ = 0": [0, 0, 0, 105, 133, 158, 161, 168, 170, 176, 179, 188, 189, 192, 192, 209, 218, 233, 233, 235, 236, 260, 261, 267, 268, 279, 281, 282, 287, 292, 304, 327, 329, 367, 381, 382, 395, 402, 426, 436, 443, 447, 452, 453, 455, 458, 484, 513, 579, 602, 609, 614, 616, 620, 620, 628, 673, 697, 698, 699], "ζ = 1/4*": [57, 61, 103, 117, 137, 141, 152, 159, 160, 164, 181, 183, 185, 194, 197, 206, 212, 227, 231, 231, 240, 245, 255, 263, 264, 271, 286, 294, 299, 301, 319, 319, 328, 359, 373, 375, 398, 416, 423, 436, 444, 444, 453, 456, 459, 463, 489, 509, 572, 572, 593, 606, 609, 624, 649, 650, 678, 694, 697, 701], "ζ = 1/2": [107, 107, 110, 110, 141, 141, 146, 146, 154, 154, 185, 185, 194, 194, 203, 203, 206, 206, 230, 230, 243, 243, 248, 248, 268, 268, 282, 282, 305, 305, 324, 324, 344, 344, 372, 372, 404, 404, 436, 436, 444, 444, 457, 457, 464, 464, 499, 499, 550, 550, 607, 607, 615, 615, 659, 659, 691, 691, 694, 694]}, "(0, 0, ζ)": {"ζ = 0": [0, 0, 0, 104, 135, 156, 161, 170, 172, 176, 179, 188, 189, 192, 208, 214, 218, 231, 233, 235, 235, 260, 261, 267, 278, 279, 281, 287, 291, 298, 304, 326, 329, 346, 367, 381, 382, 395, 426, 436, 446, 452, 453, 455, 458, 484, 489, 502, 579, 586, 603, 614, 616, 620, 620, 628, 673, 698, 699, 699], "ζ = 1/4*": [36, 42, 78, 96, 117, 144, 160, 168, 171, 187, 188, 190, 194, 196, 203, 204, 222, 225, 227, 240, 241, 251, 255, 268, 269, 275, 280, 291, 299, 303, 309, 323, 332, 341, 368, 376, 385, 390, 428, 431, 435, 445, 461, 462, 466, 481, 489, 498, 580, 585, 605, 613, 614, 618, 621, 625, 681, 695, 697, 704], "ζ = 1/2": [70, 70, 82, 82, 140, 140, 150, 150, 176, 176, 190, 190, 199, 199, 202, 202, 229, 229, 236, 236, 242, 242, 248, 248, 274, 274, 281, 281, 312, 312, 316, 316, 335, 335, 370, 370, 386, 386, 427, 427, 436, 436, 467, 467, 474, 474, 492, 492, 583, 583, 611, 611, 612, 612, 622, 622, 695, 695, 698, 698]}}, "density_of_states": {"bin_width_cm-1": 40, "percent_of_modes": [0, 1, 4, 9, 10, 11, 9, 7, 6, 5, 7, 7, 5, 1, 5, 4, 3, 6]}, "mean_frequency_cm-1": 352, "mean_frequency_by_element_cm-1": {"Ca": 224, "Rh": 242, "Sb": 241, "O": 432}, "debye_temperature_of_the_mean_frequency_K": 676, "widest_gap_cm-1": 25, "branch_groups": [{"branches": 48, "range_cm-1": [0, 523], "kinetic_energy_percent": {"O": 51, "Ca": 25, "Rh": 12, "Sb": 12}}, {"branches": 8, "range_cm-1": [548, 661], "kinetic_energy_percent": {"O": 95}}, {"branches": 4, "range_cm-1": [671, 708], "kinetic_energy_percent": {"O": 96}}], "zero_point_energy_meV_per_atom": 65.5, "vibrational_free_energy_meV_per_atom": {"50 K": 65, "100 K": 64, "200 K": 56, "298 K": 41, "600 K": -43, "1000 K": -210}, "vibrational_entropy_J_per_K_mol_atoms": {"50 K": 0.7, "100 K": 3.8, "200 K": 11.6, "298 K": 18.6, "600 K": 33.7, "1000 K": 45.8}, "isochoric_heat_capacity_J_per_K_mol_atoms": {"50 K": 2.1, "100 K": 7.4, "200 K": 15.3, "298 K": 19.3, "600 K": 23.2, "1000 K": 24.3}, "isochoric_specific_heat_at_298_K_J_per_g_K": 0.481, "mean_on_site_force_constant_N_per_m": {"Ca": 137, "Rh": 431, "Sb": 553, "O": 204}, "rms_displacement_along_one_axis_at_298_K_Å": {"Ca": 0.078, "Rh": 0.051, "Sb": 0.052, "O": 0.08}, "rms_displacement_along_one_axis_at_0_K_Å": {"Ca": 0.047, "Rh": 0.029, "Sb": 0.028, "O": 0.056}, "rms_displacement_by_axis_at_298_K_Å": {"Ca": {"a": 0.078, "b": 0.075, "c": 0.081}, "Rh": {"a": 0.052, "b": 0.05, "c": 0.052}, "Sb": {"a": 0.053, "b": 0.052, "c": 0.053}, "O": {"a": 0.078, "b": 0.079, "c": 0.081}}}, "structure": {"cell": {"a": 5.426, "b": 5.597, "c": 9.377, "beta": 124.48}, "sites": [["Ca", "4e", 0.2317, 0.0582, 0.7482], ["Rh", "2a", 0, 0, 0], ["Sb", "2d", 0.5, 0, 0.5], ["O", "4e", 0.1517, 0.1952, 0.4496], ["O", "4e", 0.2524, 0.7076, 0.445], ["O", "4e", 0.3572, 0.0344, 0.2539]], "relaxed_in": "r²SCAN", "starting_structure": "a calculated one from the Alexandria database"}, "ground_state": {"method": "r²SCAN", "program": "dft", "energy_above_hull_meV_per_atom": 26, "magnetic_order": "none"}, "notes_on_the_results": {"notes": ["The zone's boundary is listed only where a wave doubles the cell. The softest mode there has 33% of its kinetic energy on Sb, 25% on O, 22% on Rh and 20% on Ca, and moves the atoms mostly along a."]}, "run_times": {"this_property": ["r²SCAN single point, 145 runs: from 8 s (20 atoms, 128 k-points) to 58 s (40 atoms, 64 k-points) on 16 vCPUs, summing to 62 min.", "r²SCAN DFPT permittivity and Born charges with their ground state (20 atoms, 96 k-points, further k-points of its own for the field's response): 55 s on 16 vCPUs (AMD EPYC).", "phonopy, phonon spectrum and thermal properties from given force constants (20 atoms): 6 s on 4 vCPUs (AMD EPYC).", "phonopy, phonon density of states from given force constants (20 atoms): 3 s on 4 vCPUs (AMD EPYC).", "phonopy, phonon dispersion from given force constants (20 atoms): 2 s on 4 vCPUs (AMD EPYC).", "Together these used 17 vCPU-hours."]}}